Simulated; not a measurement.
{"formula": "CaFe4O6", "space_group": "Cmcm", "property": "magnetic ordering temperature, exchange couplings and magnons", "method": {"name": "r²SCAN linear response, with a classical Monte Carlo", "program": "The DFT code and UppASD 6.0.2", "known_error": "On insulators it came within a fifth of the measured ordering temperature for 10 of 16 in our first test, but within a quarter for only 3 of 11 in a second, where it gave 0.5 to 5 times the measured one."}, "notes": ["These values belong to the calculated collinear order, which may well not be the real one, and another order would have others.", "The spins are turned slightly, with all the electrons free to relax, and the energy is mapped on E = −Σ J e·e over pairs of unit vectors, so a positive J favours parallel spins.", "The response is on a k-mesh of 80 points, with 452 empty bands and a smearing of 0.05 eV.", "The response leaves out the U with which the crystal was relaxed.", "The model leaves out anisotropy, which can hold a collinear order against a small gain.", "The Curie–Weiss temperature is much rougher than an ordering temperature, and can have the wrong sign where couplings compete.", "The spins' sizes are as the DFT code shares out the whole cell's spin among its atoms, which gives them much of what they induce around them.", "A coupling's neighbours are the number of such pairs that an atom of its first site has, on average.", "With the same couplings, quantum spins S would have mean-field and Curie–Weiss temperatures (S + 1)/S times as large as these classical ones.", "For Cr, Mn, Fe and Ni, r²SCAN's couplings are about 1.1 to 1.7 times too strong (judging by Alaei et al., arXiv:2504.15764). Classical spins order too low, which partly hides that in the temperature.", "An element's sites are numbered as they come in the structure.", "The remaining notes are on the crystal's structure and ground state.", "In our tests on oxides, the gap in r²SCAN with a U missed measured ones by 0.5 eV on average, and was about as often too wide as too narrow.", "r²SCAN+U can choose the wrong magnetic order, or give one to a crystal that really has none."], "caution": "Some of these results are doubtful; see the notes after them.", "values": {"neel_temperature_K": null, "mean_field_temperature_K": null, "curie_weiss_temperature_K": -340, "model_keeps_the_order": false, "magnon_bandwidth_meV": null, "mean_spins_as_shares_of_the_whole_spin_μB": {"Fe1": 4.28, "Fe2": 3.99}, "chief_couplings": [{"pair": "Fe2–Fe2", "distance_Å": 3.02, "neighbours": 1, "spins": "parallel", "J_meV": 2.9}, {"pair": "Fe2–Fe2", "distance_Å": 3.02, "neighbours": 1, "spins": "opposed", "J_meV": -1.3}, {"pair": "Fe2–Fe2", "distance_Å": 3.06, "neighbours": 2, "spins": "opposed", "J_meV": 9.4}, {"pair": "Fe2–Fe2", "distance_Å": 4.36, "neighbours": 2, "spins": "opposed", "J_meV": -24.0}, {"pair": "Fe1–Fe2", "distance_Å": 3.05, "neighbours": 1, "spins": "parallel", "J_meV": 22.3}, {"pair": "Fe1–Fe2", "distance_Å": 3.09, "neighbours": 1, "spins": "opposed", "J_meV": -7.3}, {"pair": "Fe1–Fe2", "distance_Å": 3.09, "neighbours": 1, "spins": "parallel", "J_meV": -1.9}, {"pair": "Fe1–Fe2", "distance_Å": 3.11, "neighbours": 1, "spins": "parallel", "J_meV": 2.5}, {"pair": "Fe1–Fe2", "distance_Å": 3.11, "neighbours": 1, "spins": "opposed", "J_meV": 0.5}, {"pair": "Fe1–Fe2", "distance_Å": 4.32, "neighbours": 2, "spins": "opposed", "J_meV": -30.0}, {"pair": "Fe1–Fe1", "distance_Å": 3.06, "neighbours": 2, "spins": "opposed", "J_meV": 12.5}, {"pair": "Fe1–Fe1", "distance_Å": 3.53, "neighbours": 1, "spins": "opposed", "J_meV": -66.0}, {"pair": "Fe1–Fe1", "distance_Å": 4.41, "neighbours": 1, "spins": "opposed", "J_meV": -18.8}]}, "structure": {"cell": {"a": 3.057, "b": 10.132, "c": 15.068}, "sites": [["Ca", "4c", 0, 0.1631, 0.25], ["Fe", "8f", 0, 0.0905, 0.633], ["Fe", "8f", 0, 0.3609, 0.5439], ["O", "4a", 0, 0, 0], ["O", "4c", 0, 0.8326, 0.25], ["O", "8f", 0, 0.2888, 0.085], ["O", "8f", 0, 0.459, 0.657]], "relaxed_in": "r²SCAN+U (U = 2.5 eV on Fe)", "starting_structure": "a measured one from the Crystallography Open Database"}, "ground_state": {"method": "r²SCAN+U", "program": "dft", "energy_above_hull_meV_per_atom": 22, "magnetic_order": "antiferromagnetic"}, "notes_on_the_results": {"notes": ["In this calculation it is an insulator. That is judged on a k-mesh, between whose points so narrow a gap may close.", "All of one atom's couplings add up to: Fe1 +147, Fe2 +135 meV. In such a sum each counts as positive where it favours this order. The model fades them out between 7 and 14 Å, and each sum is of the faded ones, though the chief couplings are given whole. Pairs that the crystal's symmetry relates have different couplings in this order, which no Heisenberg model on a rigid lattice would give. The couplings are therefore averaged, and then add up to: Fe1 +140, Fe2 +123 meV. In the model, parallel spins lie 109 meV per spin above this order, with the structure held.", "Cooled in UppASD, the model ends in another collinear order, 6.7 meV per spin below this order. That gain is 9.3% of the cooled state's energy. In that state the Fe1–Fe2 pairs at 3.05 Å that are parallel in this order have a mean cosine of −1.00, and the Fe1–Fe1 pairs at 3.06 Å that are opposed in this order have a mean cosine of +1.00. That is for the averaged couplings. With those that were calculated, a small turn lowers this order's energy.", "In a classical Monte Carlo (UppASD) the cooled state orders at 391 K, against 596 K in mean field. Since that state isn't the collinear order that was calculated, neither of its temperatures is given as a value. Couplings from small turns may not hold so far from the calculated order, so they suggest only that turning some spins would lower it.", "The remaining notes are on the crystal's structure and ground state.", "The lowest calculated mixture of competing phases rests on the fitted energy of Fe, with which that metal's compounds are usually off by 0.1 eV for each of its atoms, and seldom by over 0.3. Alloys and other metal-rich compounds of Fe are left out in r²SCAN+U, and one of them might lower the mixture.", "In its magnetic order, a distortion shifts atoms by up to 0.02 Å, which is averaged out in the structure that is given."]}, "run_times": {"this_property": ["r²SCAN single point (44 atoms, 40 k-points, spin-polarised, light settings): 47 s on 16 vCPUs (AMD EPYC).", "r²SCAN single point with exchange couplings (44 atoms, 80 k-points, spin-polarised): 76 min on 32 vCPUs (AMD EPYC).", "UppASD, classical Heisenberg Monte Carlo temperature scan with the model's ground state (16 spins and 3,156 couplings per cell, supercells of some thousands of spins): 59 s on 16 vCPUs (AMD EPYC).", "Together these used 41 vCPU-hours."]}}